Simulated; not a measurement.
{"formula": "TlHgInCl2", "space_group": "P2_1/m", "property": "effective masses", "method": {"name": "r²SCAN+rVV10 without spin–orbit coupling or phonons, as the bare bands' conductivity masses, averaged over each edge's carriers at 300 K", "program": "The DFT code and BoltzTraP2 26.3.1", "known_error": "In our tests against HSE06 with spin–orbit coupling, r²SCAN's mean masses were 8% off for the electrons of 12 semiconductors and 13% off for the holes of nine, which were mostly too light."}, "notes": ["A carrier's mass is the harmonic mean over directions.", "The distance to the next band is the least at one k-point, among the states within 0.1 eV of the edge.", "Spin–orbit coupling on its heavy atoms can change the masses markedly.", "Coordinates of k are in the reciprocal axes of the conventional cell.", "The remaining notes are on the crystal's structure and ground state.", "Without spin–orbit coupling, the gap in r²SCAN+rVV10 of a halide of Tl or Pb is typically about 10% too narrow."], "caution": "The crystal's structure or ground state is in some doubt; see the notes after the results.", "values": {"electron_mass_mₑ": 0.59, "electron_masses_by_direction_mₑ": {"along b": 0.44, "at 13° from the normal to the bc plane": 0.46, "at 13° from c": 1.6}, "electron_density_of_states_mass_mₑ": 1.7, "effective_density_of_conduction_states_at_300_K_per_cm3": 5.5e+19, "conduction_bottom_at": "near k = (0.44, 0.42, 0.17)", "distance_to_the_next_conduction_band_eV": 0.08, "hole_mass_mₑ": 1.3, "hole_masses_by_direction_mₑ": {"at 7° from [10−1]": 0.77, "at 9° from [101]": 1.7, "along b": 2.2}, "hole_density_of_states_mass_mₑ": 1.8, "effective_density_of_valence_states_at_300_K_per_cm3": 6.3e+19, "valence_top_at": "Γ", "distance_to_the_next_valence_band_eV": 0.5}, "structure": {"cell": {"a": 7.056, "b": 4.492, "c": 9.376, "beta": 94.62}, "sites": [["Tl", "2e", 0.2139, 0.25, 0.3748], ["Hg", "2e", 0.512, 0.25, 0.7671], ["In", "2e", 0.7423, 0.25, 0.0949], ["Cl", "2e", 0.7921, 0.25, 0.4128], ["Cl", "2e", 1.0099, 0.25, 0.8492]], "relaxed_in": "r²SCAN+rVV10", "starting_structure": "a calculated one from the Alexandria database"}, "ground_state": {"method": "r²SCAN+rVV10", "program": "dft", "energy_above_hull_meV_per_atom": 98, "magnetic_order": "none"}, "notes_on_the_results": {"notes": ["The remaining notes are on the crystal's structure and ground state.", "The crystal's strongest bonds, judged by their lengths, formed layers before its relaxation, and now form a three-dimensional network."]}, "run_times": {"this_property": ["r²SCAN+rVV10 single point with band energies, 6 runs (10 atoms, 36 k-points): from 8 s (bands at 59 k-points) to 19 s (bands at 320 k-points) on 16 vCPUs, summing to 64 s.", "r²SCAN+rVV10 single point with band energies (10 atoms, 36 k-points, bands at 1 k-point): 12 s on 4 vCPUs (Intel Xeon).", "BoltzTraP2, band interpolation and Boltzmann transport (10 atoms, 3 bands, 643 irreducible k-points): 24 s on 4 vCPUs (AMD EPYC).", "Together these used 19 vCPU-minutes."]}}